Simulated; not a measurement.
{"formula": "TaRhIrGa", "space_group": "I-4m2", "property": "optical response and colour of a metal", "method": {"name": "r²SCAN", "program": "dft", "known_error": "In our tests on 21 metals, its reflectance near 633 nm missed the measured one by 4 percentage points in the median, but by 19 to 28 in copper, TiN and AuAl₂, and in an earlier test by 38 in VN."}, "notes": ["The spectrum is that of independent particles, without local fields or spin–orbit coupling. The free electrons' damping isn't calculated, but taken as 0.1 eV. The transitions between bands are smeared by 0.1 eV, and their lifetimes, which would smooth peaks and dips, are left out.", "A reflectance is a flat surface's at normal incidence, and the colour is that of its mirror reflection in daylight. They and ε are means over polarisations. The film is free-standing and has that mean ε, and the sunlight is AM1.5G. The sphere is far smaller than the wavelength, and a value for a range is a mean over photon energy. The dip is the lowest clear local minimum from 390 to 750 nm, and its place is only rough.", "The lowest plasmon is taken as the first energy at which ε₁ rises through zero with an ε₂ under 2, or under 5 if that zero is sharp. The strongest peak of energy loss can lie far higher. Over 8 eV ε₁ often grazes zero, so the plasmon can be many eV wide, and another zero could have counted. Its energy hasn't been tested against measurement."], "values": {"unscreened_plasma_energy_of_free_electrons_eV": 2.72, "least_unscreened_plasma_energy_over_polarisations_eV": 1.8, "polarisation_of_plasmon_and_onset": "along c", "lowest_plasmon_eV": 20.64, "interband_onset_eV": null, "reflectance_percent": {"450 nm": 52, "550 nm": 51, "633 nm": 52, "650 nm": 52}, "permittivity_at_633_nm": {"ε1": 14, "ε2": 23}, "dip_in_reflectance": {"wavelength_nm": 570, "reflectance_percent": 50}, "interband_ε2": {"0.5 eV": 40, "0.75 eV": 31, "1 eV": 24, "1.25 eV": 27, "1.5 eV": 23, "2 eV": 22, "3 eV": 27, "5 eV": 16}, "colour_CIELAB": {"L*": 77, "a*": 0, "b*": -2, "C*": 2}, "sunlight_absorbed_by_an_opaque_piece_percent": 47, "daylight_through_a_10_nm_film_percent": 18, "width_of_hyperbolic_range_eV": 0.0, "absorption_of_a_small_sphere_in_water_um2_per_um3": {"400 to 700 nm": 7.6, "700 to 1350 nm": 3.3}, "mean_interband_ε2_from_800_to_2500_nm": 28}, "structure": {"cell": {"a": 4.016, "c": 7.352}, "sites": [["Ta", "2a", 0, 0, 0], ["Rh", "2c", 0, 0.5, 0.25], ["Ir", "2d", 0, 0.5, 0.75], ["Ga", "2b", 0, 0, 0.5]], "relaxed_in": "r²SCAN", "starting_structure": "a calculated one from the Alexandria database"}, "ground_state": {"method": "r²SCAN", "program": "dft", "energy_above_hull_meV_per_atom": 0, "magnetic_order": "none"}, "notes_on_the_results": {"notes": ["The free electrons' plasma energy is 2.72 eV (1.8 across c and 4.0 along c). The plasmon is given for light polarised along c, where the crystal conducts best. That polarisation's ε₁ first rises through zero at 0.42 eV, but with an ε₂ of 90 that is too damped to count as a plasmon. The lowest zero that is sharp, or has little loss, is the plasmon at 20.64 eV.", "Up to 8 eV, the mean ε₂ of the transitions between bands has local peaks of 40 at 0.6 eV and 27 at 3.0 eV. For light polarised along c, the ε₂ of the transitions between bands is already over 1 at 0.3 eV, the lowest energy that is looked at, so no onset is given. A clear window, in which it stays under 1 just above the plasmon, is looked for only where the plasmon lies under 5 eV.", "At 633 nm, depending on the polarisation, it reflects 50% across c and 57% along c, a contrast of 7 points.", "The absorption of a small sphere of it in water has no strong, clear peak between 0.5 and 5 eV, but rises to 34 μm² per μm³ by 5 eV. The sphere's plasmon needs ε₁ near −3.5 and a small ε₂.", "From 0.47 eV to 0.96 eV, ε₁ is negative for one polarisation and positive for another, and that is the widest of several such stretches. But to count as hyperbolic it has to be larger in size than ε₂ in both, and no such range is 0.05 eV wide. Within that stretch it comes nearest at 0.76 eV, where ε is 29 + 23i across c and −13 + 51i along c."]}, "run_times": {"this_property": ["r²SCAN single point with independent-particle optics (4 atoms, 972 k-points, 486-point k-mesh for the optics, 65 bands, k·p interpolation between the k-points): 48 s on 4 vCPUs (AMD EPYC)."]}}